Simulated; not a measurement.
{"formula": "SrLuCuSe2S", "space_group": "Cmcm", "property": "electric field gradients and quadrupole couplings", "method": {"name": "r²SCAN", "program": "dft", "known_error": "In our tests on 74 crystals, 83 quadrupole couplings of various elements lay typically 10% from the measured ones, and within 25% four times in five, though small ones can be far off."}, "notes": ["The gradients are for atoms at rest. Vzz is the tensor's principal value of largest size. A coupling is the size of eQVzz/h, for the isotope's tabulated quadrupole moment Q (Stone, IAEA, INDC(NDS)-0833, 2021).", "Spin–orbit coupling is left out, which can move the gradients at and beside Lu. In our tests it moved some heavy elements' by next to nothing, and Bi's in Bi₂Se₃ by over half.", "The remaining notes are on the crystal's structure and ground state.", "r²SCAN puts Cu's and Ag's filled d levels too high, so such a compound's gap is typically 0.6 to 1.1 eV too narrow, and can close."], "structure": {"cell": {"a": 3.998, "b": 13.377, "c": 10.133}, "sites": [["Sr", "4c", 0, 0.2612, 0.25], ["Lu", "4a", 0, 0, 0], ["Cu", "4c", 0, 0.5254, 0.25], ["Se", "8f", 0, 0.3604, 0.5616], ["S", "4c", 0, 0.9303, 0.25]], "relaxed_in": "r²SCAN", "starting_structure": "a calculated one from the Open Quantum Materials Database"}, "values": {"sites": {"Sr": {"Vzz_1e21_V_per_m2": 1.26, "asymmetry": 0.58, "isotope": "87Sr", "quadrupole_coupling_size_MHz": 9.27, "highest_NQR_line_MHz": 1.5}, "Lu": {"Vzz_1e21_V_per_m2": 1.48, "asymmetry": 0.72, "isotope": "175Lu", "quadrupole_coupling_size_MHz": 125, "highest_NQR_line_MHz": 25.3}, "Cu": {"Vzz_1e21_V_per_m2": -0.174, "asymmetry": 0.64, "Vzz_axis": "along c", "isotope": "63Cu", "quadrupole_coupling_size_MHz": 0.926, "highest_NQR_line_MHz": 0.493}, "Se": {"Vzz_1e21_V_per_m2": 7.8, "asymmetry": 0.07}, "S": {"Vzz_1e21_V_per_m2": 4.05, "asymmetry": 0.66, "isotope": "33S", "quadrupole_coupling_size_MHz": 6.8, "highest_NQR_line_MHz": 3.64}}}, "ground_state": {"method": "r²SCAN", "program": "dft", "energy_above_hull_meV_per_atom": 0, "magnetic_order": "none"}, "notes_on_the_results": {"notes": ["By Löwdin's projections, Cu's d orbitals hold 9.79 electrons, and dxy + dx²−y² − (dxz + dyz)/2 − dz² is +0.01, with z along the axis of Vzz. These counts move charge from anions to cations, so they compare only between sites with like neighbours, and to about 0.03 electron. A positive imbalance makes Vzz more positive, but uneven p orbitals, which aren't counted, often outweigh it."]}, "run_times": {"this_property": ["r²SCAN single point with electric field gradients (12 atoms, 180 k-points): 55 s on 4 vCPUs (Intel Xeon).", "r²SCAN single point (12 atoms, 180 k-points): 71 s on 4 vCPUs (Intel Xeon).", "Together these used 8.4 vCPU-minutes."]}}